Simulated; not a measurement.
{"formula": "Pd2Cu2Ag2Au", "space_group": "C2/m", "property": "orbital make-up of the electronic states", "method": {"name": "r²SCAN, with Löwdin's projections of the states", "program": "our DFT code", "known_error": "In our tests on 61 crystals, our DFT code and VASP agreed within 0.05 eV on a centre and 1 point on a share nine times in ten, but another choice of orbitals often changes a share by 10 to 60% of itself, and typically moves a centre by 0.1 eV, or by 0.3 for an early metal's d and 0.7 for a metal's p."}, "notes": ["Our DFT code projects the states on free atoms' orbitals, made orthogonal by Löwdin's method, and our own script averages over energy, so counts and shares are approximate.", "A shell's centre is the mean energy of the middle 80% of its filled states, over all its element's atoms, and its marks are the means around their 10% and 90% points. Its count includes its share of the bonds, so a formally empty shell has one too.", "Energies are from the Fermi level, and states are counted down to −12 eV. A shell may have gaps between its marks, so its centre is a mean and needn't be a level. Weight in a distant band can pull a mark far out, and the centre too.", "Densities of states are of both spins, and are converged to about 5%, except beside narrow peaks and in dips. Those at the Fermi level are averaged over about 0.1 eV, so beside a steep edge they take in its tail.", "These states are calculated without spin–orbit coupling, which would split Au 5d."], "caution": "Some of these results are doubtful; see the notes after them.", "values": {"filled_shells": {"Pd 4d": {"electrons_per_atom": 9.5, "centre_eV": -2.39, "lower_mark_eV": -4.8, "upper_mark_eV": -0.9}, "Cu 3d": {"electrons_per_atom": 9.8, "centre_eV": -2.31, "lower_mark_eV": -3.8, "upper_mark_eV": -1.4}, "Ag 4d": {"electrons_per_atom": 9.8, "centre_eV": -4.72, "lower_mark_eV": -6.0, "upper_mark_eV": -2.5}, "Au 5d": {"electrons_per_atom": 9.8, "centre_eV": -4.6, "lower_mark_eV": -6.0, "upper_mark_eV": -2.1}}, "states_at_the_fermi_level_per_eV_per_atom": 0.28, "mean_states_per_eV_per_atom_in_ranges_from_the_fermi_level": {"−1.5 to 0 eV": 1.0, "−0.3 to 0 eV": 0.28, "0 to 0.3 eV": 0.3, "0 to 1.5 eV": 0.28}, "shares_at_the_fermi_level_percent": {"Pd 4d": 32, "Cu 3d": 8, "Ag 4d": 5, "Au 5d": 3, "the rest": 51}, "states_at_the_fermi_level_per_eV_per_atom_of_its_element": {"Pd 4d": 0.31, "Cu 3d": 0.082, "Ag 4d": 0.051, "Au 5d": 0.061}}, "structure": {"cell": {"a": 8.619, "b": 3.964, "c": 6.255, "beta": 100.22}, "sites": [["Pd", "4i", 0.1441, 0, 0.4284], ["Cu", "4i", 0.2866, 0, 0.8504], ["Ag", "4i", 0.4221, 0, 0.2775], ["Au", "2a", 0, 0, 0]], "relaxed_in": "r²SCAN", "starting_structure": "a calculated one from the Alexandria database"}, "ground_state": {"method": "r²SCAN", "program": "our DFT code", "energy_above_hull_meV_per_atom": 70, "magnetic_order": "none"}, "notes_on_the_results": {"notes": ["Within 1.5 eV of the Fermi level the density of states, per eV and atom and averaged over about 0.1 eV, is highest (2.19) at −1.45 eV. Within 1.5 eV of the Fermi level it is lowest (0.27) at +1.15 eV.", "The rest of the states lies in shells that aren't named, such as most elements' outer s, or in no orbital, as between the atoms. At the Fermi level it is so large that the named shells are a poor description. Most metals' empty p shells aren't projected on, so their neighbours' counts and shares take in part of that weight."]}, "run_times": {"this_property": ["Our DFT code, r²SCAN single point with density of states (7 atoms, 600 k-points, 3,564-point k-mesh for the density of states): 29 s on 16 vCPUs (AMD EPYC)."]}}